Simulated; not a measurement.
{"formula": "Ba3Sc2O5Se", "space_group": "P4/mmm", "property": "Bader charges", "method": {"name": "r²SCAN, with Bader's analysis of the density", "program": "our DFT code", "known_error": "In our tests on over 100 crystals, our DFT code's and VASP's mean charges of an element differed by 0.01 e in the median, and by about 0.3 e at most, in perchlorates, where our DFT code's match a calculation with all the electrons."}, "notes": ["Sites are numbered by element in the order of the structure's list, and are given only where an element's atoms differ by 0.05 e or more.", "A Bader charge is not an oxidation state: in a salt it's usually smaller, and in an alloy it also counts how the atoms share the space.", "Our own script averages the atoms' charges, and gives any maximum of the density on a bond between two like atoms of a non-metal or metalloid to those atoms.", "The remaining notes are on the crystal's structure and ground state.", "The gap in r²SCAN is typically 20 to 30% too narrow, by our tests."], "values": {"mean_charges_e": {"Ba": 1.49, "Sc": 2.03, "O": -1.42, "Se": -1.43}, "charges_of_unlike_sites_e": {"Ba1": 1.56, "Ba2": 1.46, "O1": -1.38, "O2": -1.43}, "mean_basin_volumes_Å3": {"Ba": 23.8, "Sc": 9.1, "O": 14.6, "Se": 37.9}}, "structure": {"cell": {"a": 4.169, "c": 11.54}, "sites": [["Ba", "1a", 0, 0, 0], ["Ba", "2g", 0, 0, 0.3431], ["Sc", "2h", 0.5, 0.5, 0.1713], ["O", "1c", 0.5, 0.5, 0], ["O", "4i", 0, 0.5, 0.195], ["Se", "1d", 0.5, 0.5, 0.5]], "relaxed_in": "r²SCAN", "starting_structure": "a calculated one, made by putting other elements into a structure from the Materials Project or the Crystallography Open Database and relaxing it with the learned potential PET-OMat"}, "ground_state": {"method": "r²SCAN", "program": "our DFT code", "energy_above_hull_meV_per_atom": 0, "magnetic_order": "none"}, "run_times": {"this_property": ["Our DFT code, r²SCAN single point with Bader charges (11 atoms, 196 k-points): 11 s on 4 vCPUs (AMD EPYC)."]}}